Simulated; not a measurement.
{"formula": "Sc2ZrF11", "space_group": "Ibam", "property": "a calculation that gave no result", "of": {"calculation": "magnetocrystalline anisotropy", "settings": {"functional": "r2SCAN", "self-consistent": false}}, "method": {"name": "magnetocrystalline anisotropy, for the crystal as relaxed in r²SCAN", "program": "dft"}, "notes": ["The remaining notes are on the crystal's structure and ground state.", "Where the moments lie on non-metals, the gap in r²SCAN can be far narrower than a hybrid functional's.", "r²SCAN can choose the wrong magnetic order, or give one to a crystal that really has none."], "caution": "The crystal's structure or ground state is in some doubt; see the notes after the results.", "structure": {"cell": {"a": 7.663, "b": 9.614, "c": 10.229}, "sites": [["Sc", "8j", 0.1611, 0.3062, 0], ["Zr", "4a", 0, 0, 0.25], ["F", "4d", 0.5, 0, 0], ["F", "8j", 0.1096, 0.6938, 0], ["F", "16k", 0.101, 0.1694, 0.1437], ["F", "16k", 0.2098, 0.0763, 0.3657]], "relaxed_in": "r²SCAN", "starting_structure": "a calculated one from the Alexandria database"}, "ground_state": {"method": "r²SCAN", "program": "dft", "energy_above_hull_meV_per_atom": 70, "magnetic_order": "ferromagnetic", "kind_of_order_is_decided_in_this_method": false}, "notes_on_the_results": {"notes": ["The anisotropy is not settled, since spin–orbit coupling cants the spins or mixes the levels too strongly for second variation to hold. Second variation gives K = 0.0144 MJ/m³, which isn't given as a value. Spin–orbit coupling is added to the collinear state by second variation. In r²SCAN the spin moments within atomic spheres are F1 0.56, F2 0.21 μB. The net spin moment gives μ₀M = 0.06 T. Without spin–orbit coupling, and on a rough k-mesh, the gap is about 1.2 eV. The finest k-mesh has 216 points, with 204 empty bands and a smearing of 0.05 eV.", "The remaining notes are on the crystal's structure and ground state.", "The magnetic order is undecided, since the lowest states are too close to rank with confidence."]}, "run_times": {"this_calculation": ["r²SCAN single point with force-theorem magnetic anisotropy, 2 runs (28 atoms, 3×3×3 k-mesh, spin-polarised): 39 s and 1.9 min (6×6×6 k-mesh for the non-self-consistent bands) on 16 vCPUs (Intel Xeon).", "pymatgen, Ewald sums of magnetic dipoles: 1 s on 4 vCPUs (Intel Xeon).", "Together these used 42 vCPU-minutes."]}}